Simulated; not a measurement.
{"series": "recombinative desorption, as the site changes (reaction: CH₃* + H* → CH₄(g); crystal: GaAs; face: (110); cover of the other sites: none)", "what_changes": "the site", "about": "These values are gathered from the members' own records, and the series may have further members that aren't given here. A pair of members is compared in the methods that have both. The methods disagree on it if two put it in opposite orders, each by more than any stated margin, and it's otherwise too close to tell if one is within that margin. Signs are counted likewise. A percentage is null where the mean size is within the margin. Agreement between methods doesn't show that they're right.", "quantities": [{"quantity": "the barrier from the lowest earlier minimum on the surface to the saddle, in eV", "methods_and_checks": ["Plane-wave PAW DFT on slabs in the DFT code, with no zero-point terms. A learned potential proposed the structures, r²SCAN+rVV10 converged them, and any other method is a single point on those. This sort of step missed our check against measurements. Against 6 measured barriers to the desorption of H₂ from Si, Ge and diamond, and of HCl and HBr from Ge, with zero-point terms added and the lowest of our mechanisms for each, r²SCAN+rVV10 was off by 0.33 eV on average (15% of their mean size), and too high in 4. On the same structures the error was 0.34 eV (15%) in HSE06-D3(BJ), 0.43 eV (19%) in rev-vdW-DF2, 0.49 eV (21%) in RPBE. Of 8 differences over 0.3 eV between those cases, r²SCAN+rVV10 had the right sign in 8, and was off by 0.63 eV (39%) on average. Most of the references rest on desorption peaks with an assumed prefactor, and are uncertain by about 15%. The largest misses, on diamond, are each for one mechanism. RPBE has no dispersion term, so can put a state that dispersion binds, as it does a large adsorbed molecule, far too high. The methods' agreement is therefore also counted without it."], "members": [{"member": "at two bonded surface atoms (Ga–CH₃ and As–H)", "note": "Its own record lists a doubt.", "r²SCAN+rVV10": 1.54, "HSE06-D3(BJ)": 1.62, "rev-vdW-DF2": 1.45, "RPBE": 1.48, "ωB97M-V": 1.81}, {"member": "at two top atoms that face each other across a trough (Ga–CH₃ and As–H)", "r²SCAN+rVV10": 1.11, "HSE06-D3(BJ)": 1.17, "rev-vdW-DF2": 1.06, "RPBE": 1.17, "ωB97M-V": 1.44}], "agreement": {"margin": 0.03, "all methods but RPBE": {"on_each_member's_sign": {"agree": 2, "disagree": 0}, "on_each_pair's_order": {"agree": 1, "disagree": 0}}, "all methods": {"on_each_member's_sign": {"agree": 2, "disagree": 0}, "on_each_pair's_order": {"agree": 1, "disagree": 0}}, "HSE06-D3(BJ) against r²SCAN+rVV10": {"on_each_member's_sign": {"agree": 2, "disagree": 0}, "on_each_pair's_order": {"agree": 1, "disagree": 0}, "mean_difference": 0.07, "mean_absolute_difference_as_percent_of_the_mean_size": 5.3, "mean_absolute_difference_in_changes_between_members_as_percent_of_their_mean_size": 4.7}, "rev-vdW-DF2 against r²SCAN+rVV10": {"on_each_member's_sign": {"agree": 2, "disagree": 0}, "on_each_pair's_order": {"agree": 1, "disagree": 0}, "mean_difference": -0.07, "mean_absolute_difference_as_percent_of_the_mean_size": 5.3, "mean_absolute_difference_in_changes_between_members_as_percent_of_their_mean_size": 9.3}, "ωB97M-V against r²SCAN+rVV10": {"on_each_member's_sign": {"agree": 2, "disagree": 0}, "on_each_pair's_order": {"agree": 1, "disagree": 0}, "mean_difference": 0.3, "mean_absolute_difference_as_percent_of_the_mean_size": 22.6, "mean_absolute_difference_in_changes_between_members_as_percent_of_their_mean_size": 14.0}, "RPBE against r²SCAN+rVV10": {"on_each_member's_sign": {"agree": 2, "disagree": 0}, "on_each_pair's_order": {"agree": 1, "disagree": 0}, "mean_difference": 0.0, "mean_absolute_difference_as_percent_of_the_mean_size": 4.5, "mean_absolute_difference_in_changes_between_members_as_percent_of_their_mean_size": 27.9}}}, {"quantity": "the largest rise on the whole way from the reactants to the products, any desorption included, in eV", "methods_and_checks": ["Plane-wave PAW DFT on slabs in the DFT code, with no zero-point terms. A learned potential proposed the structures, r²SCAN+rVV10 converged them, and any other method is a single point on those. This sort of step missed our check against measurements. Against 6 measured barriers to the desorption of H₂ from Si, Ge and diamond, and of HCl and HBr from Ge, with zero-point terms added and the lowest of our mechanisms for each, r²SCAN+rVV10 was off by 0.33 eV on average (15% of their mean size), and too high in 4. On the same structures the error was 0.34 eV (15%) in HSE06-D3(BJ), 0.43 eV (19%) in rev-vdW-DF2, 0.49 eV (21%) in RPBE. Of 8 differences over 0.3 eV between those cases, r²SCAN+rVV10 had the right sign in 8, and was off by 0.63 eV (39%) on average. Most of the references rest on desorption peaks with an assumed prefactor, and are uncertain by about 15%. The largest misses, on diamond, are each for one mechanism. RPBE has no dispersion term, so can put a state that dispersion binds, as it does a large adsorbed molecule, far too high. The methods' agreement is therefore also counted without it."], "members": [{"member": "at two bonded surface atoms (Ga–CH₃ and As–H)", "note": "Its own record lists a doubt.", "r²SCAN+rVV10": 1.54, "HSE06-D3(BJ)": 1.62, "rev-vdW-DF2": 1.45, "RPBE": 1.48, "ωB97M-V": 1.81}, {"member": "at two top atoms that face each other across a trough (Ga–CH₃ and As–H)", "r²SCAN+rVV10": 1.11, "HSE06-D3(BJ)": 1.17, "rev-vdW-DF2": 1.06, "RPBE": 1.17, "ωB97M-V": 1.44}], "agreement": {"margin": 0.03, "all methods but RPBE": {"on_each_member's_sign": {"agree": 2, "disagree": 0}, "on_each_pair's_order": {"agree": 1, "disagree": 0}}, "all methods": {"on_each_member's_sign": {"agree": 2, "disagree": 0}, "on_each_pair's_order": {"agree": 1, "disagree": 0}}, "HSE06-D3(BJ) against r²SCAN+rVV10": {"on_each_member's_sign": {"agree": 2, "disagree": 0}, "on_each_pair's_order": {"agree": 1, "disagree": 0}, "mean_difference": 0.07, "mean_absolute_difference_as_percent_of_the_mean_size": 5.3, "mean_absolute_difference_in_changes_between_members_as_percent_of_their_mean_size": 4.7}, "rev-vdW-DF2 against r²SCAN+rVV10": {"on_each_member's_sign": {"agree": 2, "disagree": 0}, "on_each_pair's_order": {"agree": 1, "disagree": 0}, "mean_difference": -0.07, "mean_absolute_difference_as_percent_of_the_mean_size": 5.3, "mean_absolute_difference_in_changes_between_members_as_percent_of_their_mean_size": 9.3}, "ωB97M-V against r²SCAN+rVV10": {"on_each_member's_sign": {"agree": 2, "disagree": 0}, "on_each_pair's_order": {"agree": 1, "disagree": 0}, "mean_difference": 0.3, "mean_absolute_difference_as_percent_of_the_mean_size": 22.6, "mean_absolute_difference_in_changes_between_members_as_percent_of_their_mean_size": 14.0}, "RPBE against r²SCAN+rVV10": {"on_each_member's_sign": {"agree": 2, "disagree": 0}, "on_each_pair's_order": {"agree": 1, "disagree": 0}, "mean_difference": 0.0, "mean_absolute_difference_as_percent_of_the_mean_size": 4.5, "mean_absolute_difference_in_changes_between_members_as_percent_of_their_mean_size": 27.9}}}, {"quantity": "the reaction energy, in eV", "methods_and_checks": ["Plane-wave PAW DFT on slabs in the DFT code, with no zero-point terms. A learned potential proposed the structures, r²SCAN+rVV10 converged them, and any other method is a single point on those. This sort of step missed our check against measurements. Against 6 measured barriers to the desorption of H₂ from Si, Ge and diamond, and of HCl and HBr from Ge, with zero-point terms added and the lowest of our mechanisms for each, r²SCAN+rVV10 was off by 0.33 eV on average (15% of their mean size), and too high in 4. On the same structures the error was 0.34 eV (15%) in HSE06-D3(BJ), 0.43 eV (19%) in rev-vdW-DF2, 0.49 eV (21%) in RPBE. Of 8 differences over 0.3 eV between those cases, r²SCAN+rVV10 had the right sign in 8, and was off by 0.63 eV (39%) on average. Most of the references rest on desorption peaks with an assumed prefactor, and are uncertain by about 15%. The largest misses, on diamond, are each for one mechanism. RPBE has no dispersion term, so can put a state that dispersion binds, as it does a large adsorbed molecule, far too high. The methods' agreement is therefore also counted without it."], "members": [{"member": "at two bonded surface atoms (Ga–CH₃ and As–H)", "note": "Its own record lists a doubt.", "r²SCAN+rVV10": -0.15, "HSE06-D3(BJ)": -0.09, "rev-vdW-DF2": -0.29, "RPBE": -0.69, "ωB97M-V": -0.09}, {"member": "at two top atoms that face each other across a trough (Ga–CH₃ and As–H)", "r²SCAN+rVV10": -0.57, "HSE06-D3(BJ)": -0.53, "rev-vdW-DF2": -0.67, "RPBE": -1.08, "ωB97M-V": -0.56}], "agreement": {"margin": 0.03, "all methods but RPBE": {"on_each_member's_sign": {"agree": 2, "disagree": 0}, "on_each_pair's_order": {"agree": 1, "disagree": 0}}, "all methods": {"on_each_member's_sign": {"agree": 2, "disagree": 0}, "on_each_pair's_order": {"agree": 1, "disagree": 0}}, "HSE06-D3(BJ) against r²SCAN+rVV10": {"on_each_member's_sign": {"agree": 2, "disagree": 0}, "on_each_pair's_order": {"agree": 1, "disagree": 0}, "mean_difference": 0.05, "mean_absolute_difference_as_percent_of_the_mean_size": 13.9, "mean_absolute_difference_in_changes_between_members_as_percent_of_their_mean_size": 4.8}, "rev-vdW-DF2 against r²SCAN+rVV10": {"on_each_member's_sign": {"agree": 2, "disagree": 0}, "on_each_pair's_order": {"agree": 1, "disagree": 0}, "mean_difference": -0.12, "mean_absolute_difference_as_percent_of_the_mean_size": 33.3, "mean_absolute_difference_in_changes_between_members_as_percent_of_their_mean_size": 9.5}, "ωB97M-V against r²SCAN+rVV10": {"on_each_member's_sign": {"agree": 2, "disagree": 0}, "on_each_pair's_order": {"agree": 1, "disagree": 0}, "mean_difference": 0.035, "mean_absolute_difference_as_percent_of_the_mean_size": 9.7, "mean_absolute_difference_in_changes_between_members_as_percent_of_their_mean_size": 11.9}, "RPBE against r²SCAN+rVV10": {"on_each_member's_sign": {"agree": 2, "disagree": 0}, "on_each_pair's_order": {"agree": 1, "disagree": 0}, "mean_difference": -0.525, "mean_absolute_difference_as_percent_of_the_mean_size": 145.8, "mean_absolute_difference_in_changes_between_members_as_percent_of_their_mean_size": 7.1}}}]}